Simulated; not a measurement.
{"formula": "SrAu3Ge3", "space_group": "P2_1/m", "property": "relaxed structure and formation energy", "method": {"name": "r²SCAN", "program": "our DFT code", "known_error": "On alloys and other crystals with few anions or none in our tests, it missed measured formation enthalpies by 0.05 eV per atom and volumes by 1.5% on average. Its competing phases and elements may have used any of our builds. Put on one zero, their energies agreed within 0.13 meV per atom in nine of ten, but about one magnetic run in fifty ended in another state."}, "notes": ["The values with spin–orbit coupling rest on a further run, with no atom moved. All the others leave it out. In our tests on six compounds, our DFT code and VASP differed by 0.01 eV per atom on average in the coupling's effect on the formation energy.", "The hull is built from a list of measured and predicted phases of these elements, in the same method. Most of those were relaxed by a learned potential and then loosely by DFT, which in a few left the potential's cell as it was.", "In our tests the cohesive energies of 22 transition metals missed by 0.4 eV per atom on average, and a compound carries its elements' errors in proportion.", "The states at the Fermi level are averaged over about 0.1 eV.", "A label such as Au1 counts that element's sites, in the structure's order.", "The formation energy is relative to fcc Sr (ferromagnetic in r²SCAN, unlike the real metal; the moments lower that metal by about 8 meV per Sr atom), fcc Au and diamond Ge.", "Our list of phases has no other structure of this formula, so none was compared."], "structure": {"cell": {"a": 8.146, "b": 4.629, "c": 9.464, "beta": 112.38}, "sites": [["Sr", "2e", 0.1468, 0.25, 0.2838], ["Au", "2e", 0.1372, 0.25, 0.9176], ["Au", "2e", 0.556, 0.25, 0.7087], ["Au", "2e", 0.8932, 0.25, 0.4838], ["Ge", "2e", 0.2232, 0.25, 0.6861], ["Ge", "2e", 0.5681, 0.25, 0.4236], ["Ge", "2e", 0.8071, 0.25, 0.9656]], "relaxed_in": "r²SCAN", "before_relaxation": {"source": "a calculated one from the Alexandria database", "space_group": "P2_1/m", "cell": {"a": 8.278, "b": 4.685, "c": 9.55, "beta": 112.64}, "sites": [["Sr", "2e", 0.1487, 0.25, 0.2862], ["Au", "2e", 0.1319, 0.25, 0.9143], ["Au", "2e", 0.5594, 0.25, 0.7088], ["Au", "2e", 0.8928, 0.25, 0.4812], ["Ge", "2e", 0.2251, 0.25, 0.6863], ["Ge", "2e", 0.5679, 0.25, 0.4219], ["Ge", "2e", 0.8127, 0.25, 0.9671]]}}, "values": {"formation_energy_eV_per_atom": -0.259, "energy_above_hull_meV_per_atom": 137, "cohesive_energy_eV_per_atom": 3.65, "band_gap_eV": 0.0, "states_at_fermi_level_per_eV_per_atom": 0.29, "unenhanced_sommerfeld_coefficient_mJ_per_K2_per_mol_of_atoms": 0.69, "density_g_per_cm3": 9.02, "volume_Å3_per_atom": 23.57, "magnetic_order": "none", "formation_energy_with_spin_orbit_eV_per_atom": -0.275, "band_gap_with_spin_orbit_eV": 0.0, "states_at_fermi_level_with_spin_orbit_per_eV_per_atom": 0.3, "dimensions_of_bonding": 3, "is_polar": false, "nearest_neighbours_Å": {"Au–Ge": 2.49, "Sr–Ge": 3.17}, "neighbours": {"Sr": "7 Ge at 3.17 to 3.68 Å and 8 Au at 3.29 to 3.44 Å [2 more Ge at 3.90 Å]", "Au1": "4 Ge (2 at 2.53, 1 at 2.54 and 1 at 2.89 Å) and 3 Sr (2 at 3.31 and 1 at 3.44 Å)", "Au2": "5 Ge (1 at 2.51, 3 at 2.64 and 1 at 2.74 Å) and 2 Sr at 3.33 Å", "Au3": "4 Ge (1 at 2.49, 1 at 2.64 and 2 at 2.77 Å), 2 Au at 2.84 Å and 3 Sr at 3.29 Å", "Ge1": "5 Au (1 at 2.54, 2 at 2.64 and 2 at 2.77 Å), 2 Ge at 3.27 Å and 1 Sr at 3.62 Å [2 more Sr at 3.90 Å]", "Ge2": "4 Au (1 at 2.49, 2 at 2.64 and 1 at 2.74 Å), 4 Ge (2 at 3.15 and 2 at 3.27 Å) and 3 Sr (1 at 3.17 and 2 at 3.68 Å)", "Ge3": "4 Au (1 at 2.51, 2 at 2.53 and 1 at 2.89 Å) and 3 Sr (1 at 3.22 and 2 at 3.43 Å)"}, "lowest_mixture_of_other_formulas": [{"formula": "SrAu3Ge", "space_group": "P4/nmm", "share_of_atoms": 0.714, "formation_energy_eV_per_atom": -0.554, "structure_is_from": "the Materials Project"}, {"formula": "Ge", "share_of_atoms": 0.286}], "energy_above_that_mixture_meV_per_atom": 137}, "notes_on_the_results": {"notes": ["DFT reaches this structure both by itself and after a learned potential has taken the relaxation's first steps. No distortion of lower symmetry was looked for, except any that an order of spins or orbitals brings, so the crystal may be unstable against one.", "No lower state came from starting with parallel spins.", "Its electrons could fill whole bands, but these overlap the next by at least 1.65 eV."]}, "run_times": {"relaxation_and_ground_state": ["The learned potential PET-MAD, first guess at the structure, which DFT may not use (14 atoms): 14 s on 4 vCPUs (Intel Xeon).", "Our DFT code, r²SCAN single point, 3 runs (14 atoms): from 33 s (96 k-points, light settings) to 42 s (32 k-points, spin-polarised) on 4 vCPUs (Intel Xeon), summing to 1.9 min.", "Our DFT code, r²SCAN single point, 3 runs (14 atoms): from 18 s to 20 s (both of those: 96 k-points, spin-polarised, light settings) on 16 vCPUs (Intel Xeon), summing to 58 s.", "Our DFT code, r²SCAN relaxation, 2 runs (14 atoms): 17 s (50 k-points, 5 steps) and 53 s (120 k-points, 9 steps) on 16 vCPUs (Intel Xeon).", "Our DFT code, r²SCAN single point with band energies (14 atoms, 144 k-points, bands at 216 k-points): 48 s on 16 vCPUs (Intel Xeon).", "Our DFT code, r²SCAN single point with density of states (14 atoms, 60 k-points, 480-point k-mesh for the density of states): 26 s on 16 vCPUs (Intel Xeon).", "Our DFT code, r²SCAN+SOC single point with density of states (14 atoms, 60 k-points, 480-point k-mesh for the density of states): 1.8 min on 16 vCPUs (Intel Xeon).", "Together these used 91 vCPU-minutes."]}}